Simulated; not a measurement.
{"material": "amorphous Si₂₀S₈₀", "family": "infrared chalcogenide glasses", "design": {"base": "S", "second": "Si", "second_percent": 20, "third": null, "third_percent": 0, "fourth": null, "fourth_percent": 0}, "nominal_atomic_percent": {"S": 80.0, "Si": 20.0}, "method": "One cell of this glass, which learned potentials quenched from the melt and DFT then relaxed. One cell's values scatter about the glass's. The melts were cooled under a load, which was chosen to bring six trial glasses near their measured densities. So fast a quench leaves more disorder than a real glass has, and the composition may really crystallise or unmix. VASP then calculated the cells in r²SCAN+rVV10 at one k-point, without spin. A cell counts as relaxed if no force is over 0.15 eV/Å. A learned potential proposes how the ions follow a strain or a field, and directions in which it slides are pinned. That can leave one cell's modulus a fifth too high. The moduli are Voigt's averages, an upper bound. Neighbours are counted within 0.4 Å of the sum of their covalent radii but not across four-membered rings, and their means are over the atoms. The mean bond length averages each kind of bond's median. The formation energy is from the elements' crystals and molecules, whose runs had their own cutoff and k-meshes, with no correction. The electrons' responses are plain r²SCAN's. The spectrum is of independent electrons on a finer mesh, with the empty bands raised by HSE06's shift. Tauc's line is fitted where α is 100,000 to 400,000 per cm. The index is at 1550 nm, from that spectrum alone. The index leaves out the defects' absorption, below the Tauc gap or under 0.25 eV in r²SCAN. A nearly gapless cell's index can be a fifth from the others'.", "check_against_measurements": {"summary": "Against measurements on chalcogenide films and glasses, this method's mean error, and its root-mean-square error in a change, were: density 3% low and 4% (32 cases, and 1 with no value); Young's modulus 14% low and 20% (32 cases); index 7% high and 11% (18 cases); dielectric constant κ 4% high and 24% (8 cases, and 2 with no value); Tauc gap 22% low and 29% (27 cases). Over amorphous materials of all sorts, they were 1% high and 2% for 50 bond lengths, and 1% high and 13% for 53 coordination numbers. Between like materials the Tauc gap did no better than predicting no change. There were too few cases to judge dielectric constant κ. No formation energy or thermal conductivity was compared.", "properties": {"density": {"bar": "met", "least_change_taken_as_resolved": "10%"}, "Young's modulus": {"bar": "missed, with an error in a change of 20%, against a bar of 13% and 44% for predicting no change", "least_change_taken_as_resolved": "22%"}, "refractive index": {"bar": "missed, with an error in a change of 11%, against a bar of 3.5% and 22% for predicting no change", "least_change_taken_as_resolved": "13%"}, "mean bond length": {"bar": "missed, with an error in a change of 2.7% among films, against a bar of 2% and 22% for predicting no change", "least_change_taken_as_resolved": "4%"}, "mean coordination number": {"bar": "missed, with an error in a change of 13% (15% among films), against a bar of 10% and 69% for predicting no change", "least_change_taken_as_resolved": "17%"}}, "failed": {"Tauc gap, between like materials": "an error in a change of 29%, against a bar of 9% and 24% for predicting no change"}}, "atoms_in_the_cell": {"S": 80, "Si": 20}, "density_g_per_cm3": 1.878, "youngs_modulus_gpa": 10.262, "mean_coordination": 2.4, "mean_bond_length_angstrom": 2.113, "formation_energy_ev_per_atom": -0.353, "static_dielectric_constant": 4.442, "refractive_index": 1.897, "tauc_gap_ev": 2.592, "bulk_modulus_gpa": 7.354, "shear_modulus_gpa": 4.048, "electronic_dielectric_constant": 3.764, "hse06_gap_between_levels_at_gamma_ev": 3.141, "failures": [], "structure_from_the_learned_potential": {"cubic_cell_side_angstrom": 14.018, "positions_angstrom": {"S": [[13.3, 3.875, 13.883], [11.643, 6.908, 1.099], [4.122, 12.786, 1.839], [12.942, 0.935, 9.095], [0.012, 9.933, 12.351], [2.924, 0.885, 5.539], [7.756, 2.121, 3.506], [12.957, 9.034, 7.021], [0.757, 1.703, 8.46], [5.121, 13.881, 3.267], [8.48, 1.888, 7.996], [3.458, 8.67, 2.762], [2.082, 10.367, 5.577], [3.848, 10.844, 8.577], [0.94, 6.645, 13.837], [5.612, 4.608, 5.385], [12.688, 5.547, 7.686], [6.975, 8.485, 2.08], [3.583, 6.024, 9.117], [8.353, 12.002, 0.018], [8.369, 11.424, 7.526], [5.659, 13.84, 9.96], [8.833, 13.13, 4.779], [4.174, 13.375, 5.041], [3.919, 3.973, 6.296], [13.753, 12.628, 6.475], [13.501, 8.925, 3.457], [0.798, 12.316, 2.705], [13.784, 5.453, 3.034], [7.311, 12.899, 10.782], [6.362, 0.594, 13.218], [8.612, 13.201, 1.599], [11.829, 4.061, 10.489], [9.811, 3.435, 8.011], [6.633, 3.66, 0.464], [10.392, 9.528, 13.176], [2.036, 9.94, 12.651], [2.25, 11.895, 13.309], [5.527, 10.49, 4.496], [9.86, 4.14, 9.978], [6.004, 7.058, 0.933], [8.637, 5.181, 2.909], [5.024, 3.159, 11.183], [5.508, 1.892, 0.541], [12.595, 5.828, 9.707], [14.015, 1.935, 2.922], [1.347, 8.349, 8.542], [8.172, 9.463, 6.756], [8.855, 0.226, 10.753], [11.793, 11.675, 8.886], [0.339, 2.789, 6.774], [13.526, 13.814, 0.139], [11.097, 10.859, 5.191], [7.962, 6.443, 7.763], [11.679, 13.78, 3.265], [1.149, 12.356, 9.747], [2.571, 7.62, 10.022], [8.593, 6.693, 12.415], [2.697, 12.524, 8.348], [5.933, 8.667, 9.411], [4.007, 2.02, 6.914], [10.98, 2.949, 4.788], [9.483, 0.282, 8.797], [6.961, 5.303, 9.196], [2.887, 3.748, 0.09], [1.514, 4.056, 11.195], [6.946, 9.514, 12.519], [4.081, 7.949, 6.366], [5.045, 6.481, 11.993], [5.133, 4.574, 3.34], [13.491, 10.155, 0.33], [10.736, 2.689, 1.571], [0.522, 4.796, 7.198], [5.392, 11.323, 1.089], [9.435, 9.103, 9.882], [7.423, 12.646, 6.212], [2.947, 0.855, 12.016], [10.988, 7.248, 4.626], [8.696, 11.799, 3.218], [10.095, 11.565, 12.959]], "Si": [[12.122, 9.003, 5.073], [1.169, 4.622, 13.212], [3.112, 2.981, 12.131], [7.865, 8.413, 8.574], [5.028, 1.056, 11.59], [6.974, 3.861, 2.568], [9.536, 3.272, 3.235], [12.346, 11.081, 6.906], [8.852, 8.748, 11.908], [2.808, 9.391, 7.33], [11.893, 1.879, 3.178], [3.757, 9.326, 4.771], [13.548, 13.962, 2.274], [5.301, 9.756, 2.529], [13.482, 12.96, 8.559], [13.387, 5.696, 0.932], [0.535, 12.001, 0.597], [12.447, 7.112, 3.069], [5.45, 6.652, 9.889], [6.665, 7.452, 12.963]]}}, "structure_relaxed_by_dft": {"cubic_cell_side_angstrom": 14.034, "positions_angstrom": {"S": [[13.233, 3.893, 13.879], [11.628, 6.948, 1.094], [4.209, 12.8, 1.785], [12.899, 0.978, 9.017], [0.031, 9.896, 12.358], [2.986, 0.855, 5.533], [7.701, 2.024, 3.458], [12.908, 9.039, 7.06], [0.736, 1.696, 8.47], [5.14, 13.825, 3.28], [8.394, 2.107, 8.091], [3.501, 8.639, 2.835], [2.083, 10.334, 5.632], [3.771, 10.866, 8.664], [0.92, 6.622, 13.862], [5.751, 4.514, 5.561], [12.92, 5.497, 7.288], [7.007, 8.44, 2.197], [3.618, 6.024, 9.19], [8.407, 12.197, 13.931], [8.287, 11.636, 7.526], [5.65, 13.857, 9.968], [8.94, 13.156, 4.736], [4.103, 13.29, 5.021], [4.127, 3.83, 6.571], [13.706, 12.597, 6.47], [13.446, 8.941, 3.502], [0.927, 12.31, 2.659], [13.737, 5.464, 3.031], [7.326, 12.941, 10.757], [6.351, 0.632, 13.247], [8.626, 13.282, 1.555], [12.074, 4.191, 10.179], [9.767, 3.592, 7.974], [6.435, 3.689, 0.542], [10.389, 9.628, 13.273], [2.051, 9.876, 12.55], [2.352, 11.814, 13.246], [5.533, 10.518, 4.541], [10.066, 4.328, 9.918], [6.056, 7.023, 1.035], [8.651, 5.072, 2.94], [4.988, 3.173, 11.207], [5.422, 1.861, 0.57], [12.86, 5.882, 9.299], [14.01, 1.892, 2.87], [1.344, 8.301, 8.557], [7.98, 9.636, 6.868], [8.872, 0.249, 10.692], [11.679, 11.748, 8.87], [0.448, 2.603, 6.641], [13.697, 13.793, 0.069], [10.988, 10.812, 5.243], [7.995, 6.637, 7.869], [11.761, 13.653, 3.144], [1.052, 12.415, 9.747], [2.555, 7.602, 10.058], [8.626, 6.795, 12.482], [2.614, 12.528, 8.369], [5.857, 8.742, 9.578], [4.15, 1.83, 6.986], [10.948, 2.744, 4.756], [9.405, 0.416, 8.721], [7.057, 5.444, 9.295], [2.797, 3.677, 0.084], [1.488, 4.071, 11.193], [6.896, 9.546, 12.69], [4.15, 7.981, 6.449], [5.088, 6.462, 12.084], [5.158, 4.548, 3.549], [13.597, 10.141, 0.34], [10.698, 2.569, 1.539], [0.7, 4.616, 6.89], [5.467, 11.284, 1.129], [9.316, 9.343, 10.007], [7.436, 12.81, 6.12], [2.936, 0.836, 12.012], [10.941, 7.222, 4.633], [8.703, 11.867, 3.159], [10.173, 11.664, 12.967]], "Si": [[12.059, 8.98, 5.113], [1.107, 4.601, 13.22], [3.064, 2.965, 12.129], [7.783, 8.592, 8.703], [5.017, 1.071, 11.603], [6.93, 3.817, 2.634], [9.511, 3.138, 3.212], [12.267, 11.076, 6.925], [8.813, 8.871, 12.034], [2.813, 9.381, 7.39], [11.887, 1.746, 3.114], [3.785, 9.325, 4.837], [13.647, 13.919, 2.208], [5.327, 9.736, 2.595], [13.402, 12.987, 8.531], [13.353, 5.709, 0.93], [0.66, 11.975, 0.551], [12.407, 7.13, 3.079], [5.467, 6.7, 9.988], [6.682, 7.471, 13.069]]}}, "run_times": ["melt and quench on a learned NEP in LAMMPS, and an anneal on PET-MAD-S 1.6, 6 runs (100 atoms): 1,210 to 1,469 s each on 4 vCPUs (AMD EPYC).", "r²SCAN+rVV10 relaxation in VASP, 6 runs (100 atoms): 662 to 1,901 s each on 16 vCPUs (AMD EPYC, Intel Xeon).", "r²SCAN response to a field in VASP, 4 runs (100 atoms): 1,457 to 1,960 s each on 16 vCPUs (AMD EPYC).", "r²SCAN+rVV10 force constants in VASP, 4 runs (100 atoms): 503 to 711 s each on 16 vCPUs (AMD EPYC, Intel Xeon).", "r²SCAN+rVV10 elastic constants in VASP, 6 runs (100 atoms): 853 to 2,025 s each on 16 vCPUs (AMD EPYC).", "HSE06 levels in VASP, 4 runs (100 atoms): 123 to 175 s each on 16 vCPUs (AMD EPYC, Intel Xeon).", "r²SCAN optical spectrum in VASP, 4 runs (100 atoms): 624 to 995 s each on 16 vCPUs (AMD EPYC)."]}